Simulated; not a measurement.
{"material": "HfO2 with B on 12.5% of the cation sites and compensating vacancies on 3.12% of the O sites, stress-free", "series": ["HfO2 with 4 X on cation sites and 2 anion vacancies, in a cell of 32 formula units, stress-free: the element X changes", "Fluorite oxides with 4 B on cation sites and 2 anion vacancies, in a cell of 32 formula units, stress-free: the host changes", "HfO2 with 2n B on cation sites and n anion vacancies, in a cell of 32 formula units, stress-free: the number n changes"], "method": "Plane-wave PAW DFT in our DFT code, with static nuclei, in a neutral periodic cell of 32 formula units, Hf28B4O62. Structures were searched with the learned potential PET-MAD, which also proposed the steps, and relaxed on r²SCAN+rVV10's forces at the k-point (¼, ¼, ¼). Values in r²SCAN, PBEsol and LDA are each relaxed again in that functional, on its own lattice, and HSE06's are single points on the r²SCAN+rVV10 structures. Energies, gaps and charges are taken on four k-points that include Γ, after a search for lower electronic states, which also tries spin in the main method, and in the others if the gap is narrow. A gap is between the last filled and the first empty level there, a defect's included. The smooth cutoff is centred at 570 eV, or 510 eV in HSE06. The cell's edges are free and its angles held, but for the monoclinic phase's own. The polar phase's long axis is a, its polar and spacer layers alternate along b, and its polar axis is c. Space groups are those of the pure oxides. Each phase was tested for a plateau by relaxing its atoms further, towards 0.001 eV/Å, and then its cell if they moved, and any fall of over 0.5 meV per formula unit was kept. The cations are in one fixed quasi-random arrangement. Coordinations are Hoppe's effective ones, with their weighted bond lengths. PET-MAD tried each compensating vacancy or guest anion on each site in turn, separately in each stress-free phase. With several such vacancies that reaches only a few of their arrangements, so a phase's lowest one may lie several to tens of meV per formula unit under the one that is given. The search for the tetragonal phase leans against forms in which Hf and Zr lose their eighth bond, and of two searches for a sevenfold phase, one that keeps it whole is preferred to one that half collapses. Two cells' levels are lined up by the mean electrostatic potential at their O atoms. There is no vibrational, surface or interface energy.", "known_errors": ["The checks against measurements give mean differences, for r²SCAN+rVV10 unless another method is named. Our marks were set beforehand. A value's is in brackets, and changes between compositions or stresses have to be within 50% of their size, with 80% going the right way.", "The polar phase's lattice constants, against measured ones of HfO2 with Ce, Y or Zr and of ZrO2: 0.6% off on 16 values (mark 1%). This met our marks.", "The HSE06 gap, against a film of Hf0.5Zr0.5O2: 6% too high on 1 value (mark 10%). This met our marks.", "The tetragonal phase's energy over the monoclinic's at 0 K, against the heats of that change in hot HfO2 and ZrO2: 28% too high on 2 values (mark 30%); the change is 98% off. This missed our marks.", "Whether the dopants with which one lab found a high remanent polarisation (Y, La, Sr, Ba, Nd, Sm and Er) favour polar over monoclinic HfO2, at 6.25%, more than those with a low one (Al, Ga, In, Mg, Co and Ni): 42 of 42 pairs go the right way. This met our marks. The order within either group wasn't tested.", "Which way HfO2's phases move with more Y, Sr, Ba, Mg or Ce, against experiment: 5 of 6 go the right way. This met our marks. The wrong one is Mg's.", "Other dopants weren't checked, nor the effects of vacancies or strain.", "VASP's r²SCAN+rVV10 differs by 6% on 23 energies (of 36 meV per formula unit on average).", "In undoped crystals, on 33 energies (of 47 meV per formula unit on average), the differences from the RPA are 6% for r²SCAN+rVV10, 33% for r²SCAN, 13% for PBEsol, 35% for LDA and 50% for HSE06.", "A doped cell's stress-free phases are searched twice, the second time harder. So a lower form may remain.", "Another quasi-random arrangement of the dopants changed 84 energies between phases by 24% on average, and 28 meV per formula unit at most."], "doubts": ["Some of these results are doubtful; see the notes after them."], "energy_over_the_polar_phase_meV_per_formula_unit": {"monoclinic (P2₁/c)": {"r²SCAN+rVV10": -61.4, "r²SCAN": -75.8, "PBEsol": -72.1, "LDA": -62.6, "HSE06": -85.0, "methods_agree_on_the_sign": "yes"}, "antipolar orthorhombic (Pbca)": {"r²SCAN+rVV10": -13.1, "r²SCAN": -10.8, "PBEsol": -8.3, "LDA": -6.9, "HSE06": -9.0, "methods_agree_on_the_sign": "yes"}, "tetragonal (P4₂/nmc)": {"r²SCAN+rVV10": 68.1, "LDA": 52.5, "HSE06": 90.6, "methods_agree_on_the_sign": "yes among these, but there is no value in r²SCAN and PBEsol"}, "non-polar orthorhombic (Pbcn)": {"r²SCAN+rVV10": 95.3, "r²SCAN": 61.1, "PBEsol": 92.0, "HSE06": 49.2, "methods_agree_on_the_sign": "yes among these, but there is no value in LDA"}}, "lowest_of_these": {"r²SCAN+rVV10": "monoclinic", "r²SCAN": "monoclinic", "PBEsol": "monoclinic", "LDA": "monoclinic", "HSE06": "monoclinic"}, "r²SCAN+rVV10_over_the_polar_phase_in_two_other_quasi_random_arrangements_searched_once_meV_per_formula_unit": [{"monoclinic": -99.3, "antipolar": -50.4, "tetragonal": 38.3}, {"monoclinic": -89.5, "antipolar": -26.8}], "changes": {"from": "HfO2, stress-free", "the monoclinic (P2₁/c) phase's energy over the polar phase's, in meV per formula unit": {"r²SCAN+rVV10": -17.2, "r²SCAN": -14.1, "PBEsol": -11.3, "LDA": -13.0, "HSE06": -15.7, "methods_agree_on_the_sign": "yes"}, "the antipolar orthorhombic (Pbca) phase's energy over the polar phase's, in meV per formula unit": {"r²SCAN+rVV10": 6.7, "r²SCAN": 5.2, "PBEsol": 8.4, "LDA": 11.7, "HSE06": 4.4, "methods_agree_on_the_sign": "yes"}, "the tetragonal (P4₂/nmc) phase's energy over the polar phase's, in meV per formula unit": {"r²SCAN+rVV10": -13.2, "LDA": -15.8, "HSE06": 13.4, "methods_agree_on_the_sign": "no among these, but there is no value in r²SCAN and PBEsol"}, "the non-polar orthorhombic (Pbcn) phase's energy over the polar phase's, in meV per formula unit": {"r²SCAN+rVV10": 29.4, "r²SCAN": 40.7, "PBEsol": 29.4, "HSE06": 53.3, "methods_agree_on_the_sign": "yes among these, but there is no value in LDA"}, "the polar phase's gap, in eV": {"r²SCAN+rVV10": -0.66, "r²SCAN": -0.56, "PBEsol": -0.47, "LDA": -0.55, "HSE06": -0.66, "methods_agree_on_the_sign": "yes"}, "the polar phase's last filled and first empty levels, in eV": {"HSE06": [0.4, -0.27]}}, "phases": {"polar orthorhombic (Pca2₁)": {"search": "PET-MAD relaxed 403 starts, of which 41 kept this phase, and r²SCAN+rVV10 refined 3.", "r²SCAN+rVV10": {"a_b_c_A": [5.213, 5.075, 4.991], "volume_per_cation_site_A3": 33.01, "by_element": {"B": {"coordination": 3.0, "bond_A": 1.385, "bader_charge_e": 2.42}, "Hf": {"coordination": 6.5, "bond_A": 2.122, "bader_charge_e": 2.73}, "O": {"coordination": 2.8, "bond_A": 1.973, "bader_charge_e": -1.39}}, "mean_anion_shifts_from_fluorite_A": {"tetragonal_along_a": 0.329, "polar_along_c": 0.212, "antipolar_along_c": 0.232}, "rms_shift_from_the_pure_phase_A": 0.35}, "r²SCAN": {"a_b_c_A": [5.232, 5.093, 5.005]}, "PBEsol": {"a_b_c_A": [5.212, 5.081, 4.992]}, "LDA": {"a_b_c_A": [5.161, 5.035, 4.95]}, "gap_eV": {"r²SCAN+rVV10": 4.32, "r²SCAN": 4.42, "PBEsol": 3.91, "LDA": 3.82, "HSE06": 5.48}, "lowest_sites_found": [{"what": "anion vacancy", "bonded_sites": ["B", "B", "Hf", "Hf"], "nearest_dopant_A": 2.1, "nearest_vacancy_A": 2.6}, {"what": "anion vacancy", "bonded_sites": ["B", "B", "Hf", "Hf"], "nearest_dopant_A": 2.2, "nearest_vacancy_A": 2.6}]}, "monoclinic (P2₁/c)": {"search": "PET-MAD relaxed 219 starts, of which 172 kept this phase, and r²SCAN+rVV10 refined 2.", "r²SCAN+rVV10": {"a_b_c_A": [5.262, 5.105, 5.13], "angles_deg": [90.0, 90.0, 98.7], "volume_per_cation_site_A3": 34.05, "by_element": {"B": {"coordination": 3.0, "bond_A": 1.383, "bader_charge_e": 2.43}, "Hf": {"coordination": 6.5, "bond_A": 2.116, "bader_charge_e": 2.72}, "O": {"coordination": 2.9, "bond_A": 1.971, "bader_charge_e": -1.39}}}, "r²SCAN": {"a_b_c_A": [5.28, 5.125, 5.139], "angles_deg": [90.0, 90.0, 98.8]}, "PBEsol": {"a_b_c_A": [5.265, 5.109, 5.132], "angles_deg": [90.0, 90.0, 99.0]}, "LDA": {"a_b_c_A": [5.217, 5.061, 5.092], "angles_deg": [90.0, 90.0, 99.0]}, "gap_eV": {"r²SCAN+rVV10": 4.44, "r²SCAN": 4.52, "PBEsol": 4.0, "LDA": 3.92, "HSE06": 5.64}, "last_filled_and_first_empty_levels'_shifts_from_the_polar_phase_eV": {"HSE06": [-0.25, -0.1]}, "lowest_sites_found": [{"what": "anion vacancy", "bonded_sites": ["B", "B", "Hf", "Hf"], "nearest_dopant_A": 2.1, "nearest_vacancy_A": 5.3}, {"what": "anion vacancy", "bonded_sites": ["B", "Hf", "Hf"], "nearest_dopant_A": 2.0, "nearest_vacancy_A": 5.3}]}, "antipolar orthorhombic (Pbca)": {"search": "PET-MAD relaxed 339 starts, of which 161 kept this phase, and r²SCAN+rVV10 refined 5.", "r²SCAN+rVV10": {"a_b_c_A": [5.186, 5.063, 5.003], "volume_per_cation_site_A3": 32.84, "by_element": {"B": {"coordination": 3.0, "bond_A": 1.387, "bader_charge_e": 2.42}, "Hf": {"coordination": 6.5, "bond_A": 2.121, "bader_charge_e": 2.73}, "O": {"coordination": 2.8, "bond_A": 1.972, "bader_charge_e": -1.39}}}, "r²SCAN": {"a_b_c_A": [5.199, 5.082, 5.017]}, "PBEsol": {"a_b_c_A": [5.187, 5.067, 5.004]}, "LDA": {"a_b_c_A": [5.141, 5.019, 4.959]}, "gap_eV": {"r²SCAN+rVV10": 4.4, "r²SCAN": 4.44, "PBEsol": 3.85, "LDA": 3.79, "HSE06": 5.58}, "last_filled_and_first_empty_levels'_shifts_from_the_polar_phase_eV": {"HSE06": [-0.09, 0.01]}, "lowest_sites_found": [{"what": "anion vacancy", "bonded_sites": ["B", "B", "Hf", "Hf"], "nearest_dopant_A": 2.2, "nearest_vacancy_A": 3.6}, {"what": "anion vacancy", "bonded_sites": ["B", "B", "Hf", "Hf"], "nearest_dopant_A": 2.2, "nearest_vacancy_A": 3.6}]}, "tetragonal (P4₂/nmc)": {"search": "PET-MAD relaxed 395 starts, of which 13 kept this phase, and r²SCAN+rVV10 refined 3.", "r²SCAN+rVV10": {"a_b_c_A": [5.235, 4.945, 4.982], "volume_per_cation_site_A3": 32.24, "by_element": {"B": {"coordination": 3.4, "bond_A": 1.465, "bader_charge_e": 2.42}, "Hf": {"coordination": 6.1, "bond_A": 2.102, "bader_charge_e": 2.72}, "O": {"coordination": 2.7, "bond_A": 1.96, "bader_charge_e": -1.39}}, "rms_shift_from_the_pure_phase_A": 0.41, "share_of_Hf_and_Zr_with_eight_bonds_of_those_that_vacancies_allow": 0.33}, "LDA": {"a_b_c_A": [5.164, 4.901, 4.944]}, "gap_eV": {"r²SCAN+rVV10": 3.9, "LDA": 3.4, "HSE06": 5.01}, "last_filled_and_first_empty_levels'_shifts_from_the_polar_phase_eV": {"HSE06": [-0.04, -0.51]}, "lowest_sites_found": [{"what": "anion vacancy", "bonded_sites": ["B", "B", "Hf", "Hf"], "nearest_dopant_A": 2.0, "nearest_vacancy_A": 2.6}, {"what": "anion vacancy", "bonded_sites": ["B", "B", "Hf", "Hf"], "nearest_dopant_A": 2.4, "nearest_vacancy_A": 2.6}]}, "non-polar orthorhombic (Pbcn)": {"search": "PET-MAD relaxed 395 starts, of which 18 kept this phase, and r²SCAN+rVV10 refined 3.", "r²SCAN+rVV10": {"a_b_c_A": [5.705, 4.862, 5.143], "volume_per_cation_site_A3": 35.66, "by_element": {"B": {"coordination": 3.0, "bond_A": 1.401, "bader_charge_e": 2.43}, "Hf": {"coordination": 5.5, "bond_A": 2.065, "bader_charge_e": 2.72}, "O": {"coordination": 2.4, "bond_A": 1.929, "bader_charge_e": -1.39}}}, "r²SCAN": {"a_b_c_A": [5.76, 4.852, 5.172]}, "PBEsol": {"a_b_c_A": [5.722, 4.859, 5.148]}, "gap_eV": {"r²SCAN+rVV10": 4.87, "r²SCAN": 4.85, "PBEsol": 4.29, "HSE06": 6.0}, "last_filled_and_first_empty_levels'_shifts_from_the_polar_phase_eV": {"HSE06": [-0.35, 0.16]}, "lowest_sites_found": [{"what": "anion vacancy", "bonded_sites": ["B", "B", "Hf"], "nearest_dopant_A": 2.0, "nearest_vacancy_A": 2.6}, {"what": "anion vacancy", "bonded_sites": ["B", "Hf", "Hf"], "nearest_dopant_A": 2.2, "nearest_vacancy_A": 2.6}]}}, "r²SCAN+rVV10_structure_of_the_polar_phase": {"cell_A": [[10.426, 0.0, 0.0], [0.0, 10.15, 0.0], [0.0, 0.0, 9.982]], "fractional_positions": {"B": "0.0540 0.9032 0.0017; 0.1961 0.4048 0.2601; 0.5562 0.4029 0.5068; 0.4425 0.8629 0.7452", "Hf": "0.0192 0.0183 0.4895; 0.9734 0.2372 0.2364; 0.9780 0.2442 0.7485; 0.0233 0.5296 0.0093; 0.0160 0.5127 0.4893; 0.9915 0.7489 0.2470; 0.9920 0.7496 0.7443; 0.2333 0.0267 0.2329; 0.2235 0.0270 0.7544; 0.2556 0.2477 0.9955; 0.2671 0.2519 0.5044; 0.2279 0.5040 0.7578; 0.2784 0.7378 0.9906; 0.2560 0.7564 0.4839; 0.4997 0.0032 0.0157; 0.5111 0.0237 0.4953; 0.4859 0.2615 0.2489; 0.4906 0.2583 0.7621; 0.5163 0.5262 0.9839; 0.4850 0.7383 0.2684; 0.7325 0.0117 0.2435; 0.7266 0.0120 0.7575; 0.7532 0.2397 0.0021; 0.7720 0.2368 0.4958; 0.7323 0.5210 0.2531; 0.7704 0.4938 0.7800; 0.7664 0.7504 0.0011; 0.7741 0.7578 0.4951", "O": "0.1317 0.1641 0.1265; 0.1135 0.1538 0.3701; 0.1339 0.1460 0.6161; 0.1203 0.1658 0.8626; 0.0798 0.4177 0.1902; 0.1868 0.4101 0.3999; 0.0714 0.4042 0.6602; 0.1663 0.4144 0.9293; 0.1285 0.6722 0.1119; 0.1039 0.6592 0.3838; 0.1534 0.6393 0.6232; 0.1205 0.6499 0.8683; 0.0648 0.9180 0.1392; 0.1682 0.9105 0.3888; 0.0793 0.9064 0.6585; 0.1658 0.9096 0.9235; 0.3815 0.1346 0.1261; 0.3615 0.1270 0.3742; 0.3837 0.1171 0.6300; 0.3566 0.1109 0.8805; 0.3026 0.3605 0.1961; 0.4497 0.3508 0.4444; 0.3220 0.3505 0.6780; 0.4182 0.3531 0.9307; 0.4019 0.6381 0.1079; 0.3625 0.6372 0.3857; 0.3683 0.6019 0.8586; 0.3328 0.8829 0.1298; 0.4183 0.8734 0.4130; 0.3280 0.8486 0.6753; 0.4306 0.8561 0.8834; 0.6209 0.1494 0.1251; 0.6160 0.1551 0.3718; 0.6351 0.1499 0.6295; 0.5954 0.1295 0.8786; 0.5681 0.4183 0.1653; 0.6680 0.4076 0.4276; 0.5687 0.4198 0.6424; 0.6506 0.3792 0.8907; 0.6406 0.6480 0.1230; 0.6319 0.6669 0.3824; 0.6442 0.6307 0.8671; 0.5685 0.9117 0.1858; 0.6830 0.9274 0.4418; 0.5497 0.9080 0.6811; 0.6811 0.9144 0.9383; 0.8642 0.1156 0.1218; 0.8702 0.1072 0.3688; 0.8862 0.1057 0.6193; 0.8436 0.1353 0.8598; 0.8207 0.3589 0.1622; 0.9250 0.3479 0.4128; 0.8219 0.3469 0.6568; 0.9053 0.3801 0.9009; 0.8857 0.6124 0.1316; 0.8680 0.6108 0.3771; 0.8864 0.6141 0.6259; 0.8839 0.6274 0.8813; 0.8174 0.8432 0.1849; 0.9278 0.8515 0.4256; 0.8133 0.8418 0.6883; 0.9479 0.8561 0.9358"}}, "notes_on_the_results": {"doubts": ["The cell that is listed as tetragonal is so only on average. It has distorted with the cell's own period, and only 33% of the Hf and Zr that could have eight bonds keep them. An undistorted tetragonal phase would lie higher.", "In r²SCAN, the tetragonal phase distorted past our own limits for counting it as that phase. It ended 0.44 Å rms from the pure tetragonal phase, with 9 atoms over 0.7 Å from its sites, and 13% of the way to the monoclinic phase.", "In PBEsol, the tetragonal phase distorted past our own limits for counting it as that phase. It ended 0.42 Å rms from the pure tetragonal phase, with 8 atoms over 0.7 Å from its sites, and 12% of the way to the polar phase.", "In LDA, the Pbcn phase relaxed to a structure nearer to the tetragonal phase. It ended 0.53 Å rms from the pure tetragonal phase, with 12 atoms over 0.7 Å from its sites, and 44% of the way to the polar phase."]}, "run_times": ["one phase's search with PET-MAD, and its r²SCAN+rVV10 relaxations in our DFT code, 20 runs (94 atoms): 678 to 6,102 s each on 8 vCPUs (AMD EPYC).", "tighter r²SCAN+rVV10 relaxations of the phases in our DFT code, 12 runs (94 atoms): 52 to 728 s each on 8 vCPUs (AMD EPYC, Intel Xeon).", "r²SCAN+rVV10 single points in our DFT code, with a search for lower electronic states and Bader charges (94 atoms): 895 s on 16 vCPUs (AMD EPYC).", "the phases, bands and saddle relaxed again in r²SCAN, in our DFT code, with steps from PET-MAD (94 atoms): 2,601 s on 8 vCPUs (AMD EPYC).", "tighter r²SCAN relaxations of the phases in our DFT code (94 atoms): 320 s on 8 vCPUs (AMD EPYC).", "r²SCAN single points in our DFT code, with a search for lower electronic states (94 atoms): 357 s on 16 vCPUs (AMD EPYC).", "the phases, bands and saddle relaxed again in PBEsol, in our DFT code, with steps from PET-MAD (94 atoms): 6,304 s on 8 vCPUs (AMD EPYC).", "tighter PBEsol relaxations of the phases in our DFT code (94 atoms): 300 s on 8 vCPUs (Intel Xeon).", "PBEsol single points in our DFT code, with a search for lower electronic states (94 atoms): 267 s on 16 vCPUs (Intel Xeon).", "the phases, bands and saddle relaxed again in LDA, in our DFT code, with steps from PET-MAD (94 atoms): 2,460 s on 8 vCPUs (AMD EPYC).", "tighter LDA relaxations of the phases in our DFT code (94 atoms): 361 s on 8 vCPUs (Intel Xeon).", "LDA single points in our DFT code, with a search for lower electronic states (94 atoms): 75 s on 16 vCPUs (AMD EPYC).", "HSE06 single points in our DFT code, with a search for lower electronic states (94 atoms): 62 s on one H200.", "r²SCAN+rVV10 single points in our DFT code, with a search for lower electronic states, 2 runs (94 atoms): 131 to 173 s each on 16 vCPUs (AMD EPYC)."]}